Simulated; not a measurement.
{"material": "amorphous Ta₅₄Zr₄₆ oxide", "family": "optical oxide films and glasses", "design": {"base": "Ta", "second": "Zr", "second_percent": 46, "third": null, "third_percent": 0, "fourth": null, "fourth_percent": 0}, "nominal_atomic_percent": {"O": 69.42, "Ta": 16.51, "Zr": 14.07}, "method": "One cell of this glass, which learned potentials quenched from the melt and DFT then relaxed. One cell's values scatter about the glass's. Springs kept the hot anions from pairing. So fast a quench leaves more disorder than a real glass has, and the composition may really crystallise or unmix. VASP then calculated the cells in r²SCAN+rVV10 at one k-point, without spin. A learned potential proposes how the ions follow a strain or a field, and directions in which it slides are pinned. That can leave one cell's modulus a fifth too high. The moduli are Voigt's averages, an upper bound. Neighbours are counted within 1.32 times the cation's usual distance to its three nearest anions, and their means are over the cations. The mean bond length averages each kind of bond's median. The formation energy is from the elements' crystals and molecules, with no correction. The electrons' responses are plain r²SCAN's. The spectrum is of independent electrons on a finer mesh, with the empty bands raised by HSE06's shift. Tauc's line is fitted where α is 30,000 to 200,000 per cm, and no gap is given where it ends well below the cells' lowest transitions. The index is at 633 nm, from ε∞ in a finite field, with that spectrum's dispersion.", "check_against_measurements": {"summary": "Against measurements on dense films and bulk glasses of oxides and oxynitrides, this method's mean error, and its root-mean-square error in a change, were: density 1% low and 5% (45 cases); Young's modulus 18% low and 21% (29 cases); index 1% high and 3% (34 cases); dielectric constant κ 3% low and 37% (76 cases); Tauc gap 13% low and 23% (31 cases, and 1 with no value). Over amorphous materials of all sorts, they were 1% high and 2% for 50 bond lengths, and 1% high and 13% for 53 coordination numbers. No formation energy or thermal conductivity was compared.", "properties": {"density": {"bar": "met", "least_change_taken_as_resolved": "12%"}, "Young's modulus": {"bar": "missed, with an error in a change of 21% (23% among films), against a bar of 11% and 64% for predicting no change", "least_change_taken_as_resolved": "26%"}, "refractive index": {"bar": "missed, with an error in a change of 4.1% among films, against a bar of 3.5% and 19% for predicting no change", "least_change_taken_as_resolved": "7%"}, "dielectric constant κ": {"bar": "missed, with an error in a change of 37% (45% among films), against a bar of 15% and 90% for predicting no change", "least_change_taken_as_resolved": "57%"}, "Tauc gap": {"bar": "missed, with an error in a change of 23%, against a bar of 9% and 39% for predicting no change", "least_change_taken_as_resolved": "26%"}, "mean bond length": {"bar": "missed, with an error in a change of 2.7% among films, against a bar of 2% and 22% for predicting no change", "least_change_taken_as_resolved": "4%"}, "mean coordination number": {"bar": "missed, with an error in a change of 13% (15% among films), against a bar of 10% and 69% for predicting no change", "least_change_taken_as_resolved": "17%"}}}, "known_limit": "In the comparison with measurements, five of nine films with much La or Zr had a calculated κ of 1.6 to 1.8 times the measured one, though two of LaLuO₃ had a third too little. So a rise in κ that comes from adding either may not be real.", "atoms_in_the_cell": {"O": 71, "Ta": 18, "Zr": 13}, "density_g_per_cm3": 6.972, "youngs_modulus_gpa": 118.023, "mean_coordination": 6.097, "mean_bond_length_angstrom": 2.04, "formation_energy_ev_per_atom": -3.28, "bulk_modulus_gpa": 76.217, "shear_modulus_gpa": 47.517, "failures": [], "structure_from_the_learned_potential": {"cubic_cell_side_angstrom": 11.031, "positions_angstrom": {"O": [[2.848, 10.488, 2.774], [0.253, 2.327, 6.238], [7.258, 9.148, 10.575], [9.568, 1.537, 3.764], [6.489, 5.833, 1.869], [7.517, 9.136, 7.994], [10.753, 1.829, 1.543], [4.137, 2.017, 10.299], [4.834, 5.995, 4.198], [2.242, 3.248, 0.707], [0.155, 6.422, 5.677], [3.018, 0.269, 5.571], [2.105, 7.337, 3.836], [7.869, 1.942, 0.773], [1.634, 0.639, 0.565], [5.497, 2.574, 5.588], [3.34, 5.916, 6.724], [0.451, 9.687, 2.601], [3.488, 3.733, 4.214], [10.049, 8.45, 8.242], [5.058, 7.897, 1.581], [0.969, 9.203, 5.433], [9.037, 7.84, 5.725], [8.185, 3.944, 8.93], [9.182, 10.37, 1.581], [1.316, 9.757, 9.748], [8.506, 7.55, 1.499], [9.785, 10.063, 6.244], [8.699, 4.746, 0.523], [0.748, 0.7, 4.34], [7.875, 0.286, 5.082], [2.815, 3.123, 6.74], [8.861, 1.536, 7.31], [4.62, 8.869, 3.685], [7.166, 6.621, 10.184], [1.723, 5.113, 2.32], [1.676, 1.767, 9.373], [7.933, 6.575, 7.904], [10.075, 2.545, 9.933], [2.27, 2.093, 2.925], [5.103, 0.485, 3.397], [9.871, 8.838, 10.552], [2.256, 7.028, 9.773], [3.897, 10.029, 0.392], [9.865, 6.553, 9.759], [4.846, 6.539, 9.177], [3.775, 5.351, 1.001], [5.807, 10.73, 6.224], [0.989, 4.232, 4.669], [6.602, 1.887, 9.395], [4.902, 3.82, 8.084], [8.636, 0.208, 9.948], [3.723, 0.924, 8.145], [9.026, 4.515, 5.921], [2.55, 4.386, 9.468], [0.678, 7.363, 0.505], [9.34, 4.199, 2.915], [7.644, 6.215, 3.851], [5.85, 0.51, 0.792], [3.793, 9.495, 8.605], [3.6, 8.755, 6.241], [4.912, 2.994, 1.763], [7.234, 2.368, 3.338], [6.741, 9.712, 2.156], [1.249, 7.807, 7.739], [0.228, 4.361, 0.01], [10.937, 4.626, 8.337], [10.377, 6.654, 2.855], [5.932, 4.288, 10.593], [6.19, 5.313, 6.554], [6.581, 8.029, 5.132]], "Ta": [[9.726, 4.711, 9.841], [8.439, 5.796, 2.087], [10.803, 8.258, 6.443], [5.81, 2.429, 0.067], [0.854, 5.989, 3.776], [3.284, 3.698, 2.3], [3.317, 2.947, 8.63], [7.664, 10.659, 0.585], [8.942, 2.484, 2.354], [1.177, 0.371, 2.466], [8.458, 1.82, 9.072], [0.753, 2.35, 10.945], [8.308, 8.035, 9.356], [4.102, 10.536, 6.923], [6.293, 1.299, 4.55], [5.844, 7.243, 3.442], [4.887, 10.055, 2.032], [0.504, 8.119, 9.631]], "Zr": [[9.905, 0.896, 5.611], [1.937, 5.529, 0.119], [10.871, 4.356, 6.408], [1.997, 2.233, 5.026], [7.898, 6.14, 5.87], [6.45, 5.226, 8.659], [2.967, 10.96, 9.963], [5.375, 6.429, 0.24], [4.44, 4.462, 5.936], [7.661, 9.485, 6.074], [2.687, 9.191, 4.417], [10.252, 8.512, 1.498], [3.328, 7.399, 7.994]]}}, "structure_relaxed_by_dft": {"cubic_cell_side_angstrom": 10.994, "positions_angstrom": {"O": [[2.863, 10.514, 2.702], [0.286, 2.289, 6.241], [7.231, 9.116, 10.585], [9.586, 1.715, 3.788], [6.455, 5.846, 1.883], [7.465, 9.047, 7.974], [10.72, 1.839, 1.537], [4.116, 1.99, 10.259], [4.804, 5.961, 4.188], [2.251, 3.237, 0.678], [0.105, 6.372, 5.656], [3.02, 0.31, 5.506], [2.078, 7.283, 3.846], [7.843, 1.911, 0.747], [1.593, 0.626, 0.515], [5.52, 2.595, 5.552], [3.311, 5.892, 6.686], [0.572, 9.591, 2.648], [3.469, 3.686, 4.193], [9.998, 8.399, 8.24], [5.051, 7.91, 1.556], [0.961, 9.179, 5.468], [8.981, 7.815, 5.681], [8.129, 3.9, 8.938], [9.206, 10.36, 1.652], [1.304, 9.74, 9.656], [8.489, 7.543, 1.455], [9.735, 10.015, 6.258], [8.668, 4.592, 0.629], [0.728, 0.652, 4.314], [7.898, 0.281, 4.988], [2.79, 3.132, 6.714], [8.824, 1.495, 7.278], [4.533, 8.833, 3.653], [7.172, 6.551, 10.171], [1.693, 5.081, 2.3], [1.665, 1.788, 9.299], [7.968, 6.504, 7.891], [10.034, 2.531, 9.893], [2.228, 2.071, 2.89], [5.098, 0.479, 3.386], [9.848, 8.837, 10.546], [2.275, 7.025, 9.748], [3.876, 10.003, 0.347], [9.83, 6.536, 9.818], [4.85, 6.532, 9.127], [3.765, 5.347, 1.015], [5.814, 10.736, 6.169], [0.985, 4.191, 4.654], [6.552, 1.836, 9.348], [4.909, 3.805, 8.034], [8.619, 0.17, 9.931], [3.694, 0.929, 8.072], [9.026, 4.409, 5.956], [2.55, 4.398, 9.42], [0.701, 7.347, 0.522], [9.316, 4.271, 3.028], [7.619, 6.236, 3.857], [5.832, 0.489, 0.794], [3.792, 9.471, 8.534], [3.544, 8.749, 6.169], [4.893, 2.977, 1.748], [7.21, 2.369, 3.263], [6.734, 9.696, 2.195], [1.22, 7.717, 7.72], [0.218, 4.344, 0.023], [10.868, 4.641, 8.356], [10.325, 6.659, 2.85], [5.885, 4.269, 10.554], [6.191, 5.316, 6.51], [6.518, 8.044, 5.104]], "Ta": [[9.653, 4.689, 9.848], [8.406, 5.809, 2.109], [10.739, 8.221, 6.438], [5.798, 2.412, 0.071], [0.826, 5.938, 3.774], [3.262, 3.692, 2.279], [3.316, 2.942, 8.585], [7.662, 10.633, 0.65], [8.92, 2.582, 2.34], [1.144, 0.397, 2.421], [8.412, 1.776, 9.045], [0.744, 2.35, 10.88], [8.281, 8.01, 9.371], [4.094, 10.498, 6.849], [6.294, 1.294, 4.52], [5.803, 7.243, 3.45], [4.845, 10.015, 1.995], [0.507, 8.092, 9.607]], "Zr": [[9.895, 0.889, 5.577], [1.926, 5.52, 0.116], [10.884, 4.311, 6.431], [2.004, 2.197, 5.004], [7.937, 6.054, 5.869], [6.428, 5.2, 8.617], [2.953, 10.94, 9.882], [5.358, 6.418, 0.232], [4.436, 4.459, 5.889], [7.632, 9.46, 6.051], [2.593, 9.186, 4.323], [10.254, 8.488, 1.531], [3.314, 7.383, 7.947]]}}, "run_times": ["melt and quench on the learned potential PET-MAD-S 1.6, 6 runs (98 to 102 atoms): 4,471 to 7,698 s each on 4 vCPUs (AMD EPYC, Intel Xeon).", "r²SCAN+rVV10 relaxation in VASP, 6 runs (98 to 102 atoms): 321 to 2,901 s each on 16 vCPUs (AMD EPYC, Intel Xeon).", "r²SCAN response to a field in VASP, 4 runs (98 atoms): 997 to 3,626 s each on 16 vCPUs (AMD EPYC, Intel Xeon).", "r²SCAN+rVV10 force constants in VASP, 4 runs (98 atoms): 465 to 738 s each on 16 vCPUs (AMD EPYC, Intel Xeon).", "r²SCAN+rVV10 elastic constants in VASP, 6 runs (98 to 102 atoms): 708 to 1,314 s each on 16 vCPUs (AMD EPYC, Intel Xeon).", "HSE06 levels in VASP, 4 runs (98 atoms): 183 to 275 s each on 16 vCPUs (AMD EPYC, Intel Xeon).", "r²SCAN optical spectrum in VASP, 4 runs (98 atoms): 472 to 1,232 s each on 16 vCPUs (AMD EPYC, Intel Xeon)."]}